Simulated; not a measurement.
{"formula": "SrFeZnP", "space_group": "P4/nmm", "property": "electric field gradients and quadrupole couplings", "method": {"name": "r²SCAN+rVV10", "program": "dft", "known_error": "In our tests on 74 crystals, none a known magnet or with a U, 83 quadrupole couplings lay typically 10% from the measured ones, but small ones can be far off, and in four salts with nearly degenerate d orbitals Fe's Mössbauer splittings were mostly 1.6 to 3 times too large."}, "notes": ["The gradients are for atoms at rest. Vzz is the tensor's principal value of largest size. A coupling is the size of eQVzz/h, for the isotope's tabulated quadrupole moment Q (Stone, IAEA, INDC(NDS)-0833, 2021).", "The gradients are those of the magnetic state, whose order, uneven filling of the orbitals or slight distortion can give a site a gradient or an asymmetry that the structure's symmetry forbids. Where it makes a site's atoms differ, the largest is given. An NQR line leaves out the hyperfine field of that order, which would split it.", "The remaining notes are on the crystal's structure and ground state.", "r²SCAN puts the magnetic metals Cr, Fe and Co too low in energy beside many of their compounds, so one that has been made can seem unstable, most of all where that element is among its competing phases.", "In square sheets of Fe in tetrahedra, r²SCAN gives moments that are too large, and often a gap. Real crystals with such sheets are mostly metals, with smaller moments or, as in FeSe and LiFeAs, no magnetic order.", "r²SCAN+rVV10 can give a metal moments that are too large, or that the real one lacks, and can choose the wrong order."], "caution": "Some of these results are doubtful; see the notes after them.", "structure": {"origin_choice": 2, "cell": {"a": 3.774, "c": 11.477}, "sites": [["Sr", "2c", 0.25, 0.25, 0.2487], ["Fe", "2a", 0.75, 0.25, 0], ["Zn", "2b", 0.75, 0.25, 0.5], ["P", "2c", 0.25, 0.25, 0.8867]], "relaxed_in": "r²SCAN+rVV10", "starting_structure": "a calculated one from the Alexandria database"}, "values": {"sites": {"Sr": {"Vzz_1e21_V_per_m2": -5.99, "asymmetry": 0.1, "isotope": "87Sr", "quadrupole_coupling_size_MHz": 44.2, "highest_NQR_line_MHz": 7.36}, "Fe": {"Vzz_1e21_V_per_m2": -0.81, "asymmetry": 0.94}, "Zn": {"Vzz_1e21_V_per_m2": 1.9, "asymmetry": 0.51, "Vzz_axis": "along c", "isotope": "67Zn", "quadrupole_coupling_size_MHz": 5.61, "highest_NQR_line_MHz": 1.61}, "P": {"Vzz_1e21_V_per_m2": 0.98, "asymmetry": 0.1}}}, "ground_state": {"method": "r²SCAN+rVV10", "program": "dft", "energy_above_hull_meV_per_atom": 186, "magnetic_order": "antiferromagnetic"}, "notes_on_the_results": {"notes": ["At Zn, a coarser mesh of k-points changes the gradient by 18%.", "At Sr, Fe and P, a coarser mesh of k-points may change the gradient by up to a quarter, or by 0.04 × 10²¹ V/m² where it is small.", "Where the asymmetry is near 1, Vzz's sign and axis say little.", "The remaining notes are on the crystal's structure and ground state.", "In its magnetic order, a distortion strains the crystal by up to 1.2%, which is averaged out in the structure that is given."]}, "run_times": {"this_property": ["r²SCAN+rVV10 single point with electric field gradients, 2 runs (16 atoms, spin-polarised): 39 s (294 k-points) and 87 s (576 k-points) on 16 vCPUs (AMD EPYC)."]}}